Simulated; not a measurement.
{"formula": "Sc2MgS", "space_group": "R3m", "property": "magnetic ground state among collinear orders", "method": {"name": "r²SCAN", "program": "dft", "known_error": "On metals with no moment on V to Ni or in an f shell in our tests, it told rightly whether a magnet has a net moment or is an antiferromagnet in 4 of 7, gave moments to 7 of 18 that have no magnetic order, and made weak magnets' moments several times too large. Its competing phases and elements may have used any of our builds. Put on one zero, their energies agreed within 0.13 meV per atom in nine of ten, but about one magnetic run in fifty ended in another state."}, "notes": ["The moments are spins alone, and a site's is that within a sphere whose radius is about 0.4 of its atom's shortest bond.", "A label such as Sc1 counts that element's sites, in the structure's order."], "caution": "Some of these results are doubtful; see the notes after them.", "values": {"magnetic_order": "antiferromagnetic", "kind_of_order_is_decided_in_this_method": false, "net_moment_μB_per_formula_unit": 0.0, "site_moments_μB": {"Sc1": [0.09, -0.09], "Sc2": [0.18, -0.18], "Mg": [0.04, -0.04]}, "list_of_orders": [{"order": "the ground state's order (spins opposed in all of the Sc2–Sc2 pairs at 8.41 Å)", "energy_meV_per_magnetic_atom": -0.5}, {"order": "parallel spins", "energy_meV_per_magnetic_atom": 0}, {"order": "no moments", "energy_meV_per_magnetic_atom": 1.3}]}, "structure": {"cell": {"a": 3.516, "c": 24.49}, "sites": [["Sc", "3a", 0, 0, 0], ["Sc", "3a", 0, 0, 0.2109], ["Mg", "3a", 0, 0, 0.4375], ["S", "3a", 0, 0, 0.6059]], "relaxed_in": "r²SCAN", "starting_structure": "a calculated one from the Alexandria database"}, "ground_state": {"method": "r²SCAN", "program": "dft", "energy_above_hull_meV_per_atom": 77}, "notes_on_the_results": {"notes": ["By their coarse meshes of k-points, the list's energies can be several meV off.", "Another structure of this formula, one from Alexandria in space group R-3m, lies 40 meV per atom below the crystal.", "The magnetic order is undecided, since the lowest states are too close to rank with confidence. One of them has a net moment of 0.5 μB per formula unit, and the values are for another. Spins are parallel out to 3.52 Å, and opposed in all of the Sc1–Sc2 pairs at 3.62 Å and in all at 5.05 Å. The spins form (001) layers 3.0 to 5.2 Å apart, two up and two down. The pairs that S bridges at over 140° are Sc–S–Sc at 5.05 Å (180°), all opposed. DFT often gives a metal weak moments that the real one lacks, so this one's may not be real.", "This is the lowest state found from five collinear starts. The list's distances and energies, per Sc, are from rougher runs with fewer k-points, on the structure relaxed from parallel spins. With the full k-points, and relaxed only where that promised a gain, this state lies 0.2 meV per Sc below parallel spins. Relaxing this order promised next to no gain, so its structure is the one to which the parallel start relaxed."]}}